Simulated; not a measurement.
{"formula": "La2ZrTe5", "space_group": "Pnma", "property": "electric field gradients and quadrupole couplings", "method": {"name": "r²SCAN+rVV10", "program": "dft", "known_error": "In our tests on 74 crystals, 83 quadrupole couplings of various elements lay typically 10% from the measured ones, and within 25% four times in five, though small ones can be far off."}, "notes": ["The gradients are for atoms at rest. Vzz is the tensor's principal value of largest size. A coupling is the size of eQVzz/h, for the isotope's tabulated quadrupole moment Q (Stone, IAEA, INDC(NDS)-0833, 2021). A site's number counts its element's sites in the structure's order.", "Spin–orbit coupling is left out, which can move the gradients at and beside Te. In our tests it moved some heavy elements' by next to nothing, and Bi's in Bi₂Se₃ by over half.", "The remaining notes are on the crystal's structure and ground state.", "Without spin–orbit coupling, a narrow gap in r²SCAN+rVV10 of a compound of Sb, Te, Hg or Tl can be too wide as well as too narrow.", "With spin–orbit coupling a gap in r²SCAN+rVV10 is usually too narrow, so it needn't be nearer the real one than the gap without."], "caution": "The crystal's structure or ground state is in some doubt; see the notes after the results.", "structure": {"cell": {"a": 12.995, "b": 9.121, "c": 8.312}, "sites": [["La", "8d", 0.1748, 0.0032, 0.0485], ["Zr", "4c", 0.4916, 0.25, 0.0789], ["Te", "4c", 0.2096, 0.25, 0.3327], ["Te", "4c", 0.3134, 0.25, 0.8494], ["Te", "4c", 0.4941, 0.25, 0.4462], ["Te", "8d", 0.0788, 0.0388, 0.6727]], "relaxed_in": "r²SCAN+rVV10", "starting_structure": "a guess, made by putting other elements into another crystal's structure, and relaxing or resizing it with learned potentials"}, "values": {"sites": {"La": {"Vzz_1e21_V_per_m2": 5.38, "asymmetry": 0.08, "Vzz_axis": "at 65° to its shortest bond (to Te)", "isotope": "139La", "quadrupole_coupling_size_MHz": 26.8, "highest_NQR_line_MHz": 5.73}, "Zr": {"Vzz_1e21_V_per_m2": 5.13, "asymmetry": 0.64, "isotope": "91Zr", "quadrupole_coupling_size_MHz": 21.8, "highest_NQR_line_MHz": 6.13}, "Te1": {"Vzz_1e21_V_per_m2": -5.47, "asymmetry": 0.46}, "Te2": {"Vzz_1e21_V_per_m2": 2.39, "asymmetry": 0.39}, "Te3": {"Vzz_1e21_V_per_m2": 6.08, "asymmetry": 0.63}, "Te4": {"Vzz_1e21_V_per_m2": 6.48, "asymmetry": 0.75}}}, "ground_state": {"method": "r²SCAN+rVV10", "program": "dft", "energy_above_hull_meV_per_atom": 0, "magnetic_order": "none"}, "notes_on_the_results": {"notes": ["Among the atoms of La, Vzz lies along 4 different directions.", "The remaining notes are on the crystal's structure and ground state.", "The ground state's band edges weren't searched for again with spin–orbit coupling, so its gap with that may be too wide."]}, "run_times": {"this_property": ["r²SCAN+rVV10 single point with electric field gradients (32 atoms, 36 k-points): 28 s on 16 vCPUs (AMD EPYC)."]}}